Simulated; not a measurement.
{"formula": "Y6SnSe4", "space_group": "Cmcm", "property": "Mössbauer parameters", "of": {"nucleus": "119Sn"}, "method": {"name": "r²SCAN+rVV10", "program": "dft", "known_error": "In our tests its isomer shifts missed 27 measured ones by 0.12 mm/s on average, and its splittings were typically a quarter off, and too large for tin(II)."}, "notes": ["The parameters are for atoms at rest. Velocities are for the γ ray of 23.87 keV. The splitting has the sign of eQVzz, for the excited level's tabulated quadrupole moment Q of −132 mb (Stone, IAEA, INDC(NDS)-0833, 2021).", "The hyperfine field rests on the calculated magnetic order, leaves out its orbital and dipolar parts, and isn't given as a value. At Sb in Pd₂MnSb it was 15% too large (Phys. Rev. C 13, OSTI 7362589).", "The isomer shift is against CaSnO₃ or SnO₂, from the density at the nucleus by a straight line that is fitted to the measured shifts of 27 sites. How well it ranks similar crystals hasn't been tested.", "Spin–orbit coupling is left out, which can move the gradients at and beside Sn. In our tests it moved some heavy elements' by next to nothing, and Bi's in Bi₂Se₃ by over half.", "The gradients are those of the magnetic state, whose order, uneven filling of the orbitals or slight distortion can give a site a gradient or an asymmetry that the structure's symmetry forbids."], "caution": "The crystal's structure or ground state is in some doubt; see the notes after the results.", "values": {"sites": {"Sn": {"isomer_shift_mm_per_s": 1.77, "quadrupole_splitting_mm_per_s": 0.92, "Vzz_1e21_V_per_m2": -10.6, "asymmetry": 0.55, "Vzz_axis": "along a", "contact_hyperfine_field_T": null}}}, "structure": {"cell": {"a": 4.124, "b": 13.2, "c": 20.532}, "sites": [["Y", "4a", 0, 0, 0], ["Y", "4c", 0, 0.1614, 0.25], ["Y", "8f", 0, 0.2667, 0.5959], ["Y", "8f", 0, 0.4516, 0.1639], ["Sn", "4c", 0, 0.8322, 0.25], ["Se", "8f", 0, 0.0894, 0.1229], ["Se", "8f", 0, 0.3588, 0.0369]], "relaxed_in": "r²SCAN+rVV10", "starting_structure": "a calculated one from the Alexandria database"}, "ground_state": {"method": "r²SCAN+rVV10", "program": "dft", "energy_above_hull_meV_per_atom": 8, "magnetic_order": "ferromagnetic", "kind_of_order_is_decided_in_this_method": false}, "notes_on_the_results": {"notes": ["At Sn the calculation gives a contact hyperfine field of −4.2 T, counted as positive along the crystal's net spin moment.", "By Löwdin's projections, Sn's valence shell holds 1.35 s and 3.35 p electrons, of which the p orbital along the axis of Vzz holds 1.13 electrons, and the two across it 1.11 each on average. These counts move charge from anions to cations, so they compare only between sites with like neighbours, and to about 0.03 electron. In our tests an imbalance of under 0.2 electron followed the gradient poorly. In a few test crystals an s electron was worth about +3.6 mm/s of shift, and a p electron −0.4.", "The remaining notes are on the crystal's structure and ground state.", "The magnetic order is undecided, since the lowest states are too close to rank with confidence. DFT often gives a metal weak moments that the real one lacks, so this one's may not be real."]}, "run_times": {"this_property": ["r²SCAN+rVV10 single point with electric field gradients, 2 runs (22 atoms, spin-polarised): 79 s (160 k-points) and 3.4 min (384 k-points) on 16 vCPUs.", "r²SCAN+rVV10 single point (22 atoms, 160 k-points, spin-polarised): 2.8 min on 16 vCPUs (AMD EPYC).", "Together these used 2.0 vCPU-hours."]}}